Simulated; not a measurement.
{"formula": "Ca3AgSn12", "space_group": "P4/mmm", "property": "optical response and colour of a metal", "method": {"name": "r²SCAN", "program": "dft", "known_error": "In our tests on 21 metals, its reflectance near 633 nm missed the measured one by 4 percentage points in the median, but by 19 to 28 in copper, TiN and AuAl₂, and in an earlier test by 38 in VN."}, "notes": ["The spectrum is that of independent particles, without local fields or spin–orbit coupling. The free electrons' damping isn't calculated, but taken as 0.1 eV. The transitions between bands are smeared by 0.1 eV, and their lifetimes, which would smooth peaks and dips, are left out.", "A reflectance is a flat surface's at normal incidence, and the colour is that of its mirror reflection in daylight. They and ε are means over polarisations. The film is free-standing and has that mean ε, and the sunlight is AM1.5G. The sphere is far smaller than the wavelength, and a value for a range is a mean over photon energy.", "The lowest plasmon is taken as the first energy at which ε₁ rises through zero with an ε₂ under 2, or under 5 if that zero is sharp. The strongest peak of energy loss can lie far higher. Over 8 eV ε₁ often grazes zero, so the plasmon can be many eV wide, and another zero could have counted. Its energy hasn't been tested against measurement.", "The remaining notes are on the crystal's structure and ground state.", "r²SCAN puts grey tin, the reference for Sn, about 0.1 eV per atom too far below white tin, the metal (against the real difference in Mehl et al., arXiv:2010.07168). So a metal's formation energy can be about 0.1 eV too high for each Sn atom, as our fit to measured intermetallics also finds, with a wide scatter. That changes its energy above the hull only where elemental Sn is a competing phase."], "structure": {"cell": {"a": 4.719, "c": 18.901}, "sites": [["Ca", "1a", 0, 0, 0], ["Ca", "2g", 0, 0, 0.2495], ["Ag", "1b", 0, 0, 0.5], ["Sn", "1c", 0.5, 0.5, 0], ["Sn", "1d", 0.5, 0.5, 0.5], ["Sn", "2h", 0.5, 0.5, 0.254], ["Sn", "4i", 0, 0.5, 0.1258], ["Sn", "4i", 0, 0.5, 0.382]], "relaxed_in": "r²SCAN", "starting_structure": "a calculated one from the Alexandria database"}, "values": {"unscreened_plasma_energy_of_free_electrons_eV": 5.03, "least_unscreened_plasma_energy_over_polarisations_eV": 4.81, "polarisation_of_plasmon_and_onset": "along c", "lowest_plasmon_eV": 12.74, "interband_onset_eV": null, "reflectance_percent": {"450 nm": 79, "550 nm": 84, "633 nm": 84, "650 nm": 84}, "permittivity_at_633_nm": {"ε1": -32, "ε2": 19}, "interband_ε2": {"0.5 eV": 239, "0.75 eV": 152, "1 eV": 80, "1.25 eV": 51, "1.5 eV": 36, "2 eV": 17, "3 eV": 7.1, "5 eV": 4.7}, "plasmonic_quality_−ε1/ε2_at_633_nm": 1.7, "colour_CIELAB": {"L*": 93, "a*": -1, "b*": 3, "C*": 3}, "sunlight_absorbed_by_an_opaque_piece_percent": 17, "daylight_through_a_10_nm_film_percent": 18, "width_of_hyperbolic_range_eV": 0.0, "absorption_of_a_small_sphere_in_water_um2_per_um3": {"400 to 700 nm": 9.0, "700 to 1350 nm": 1.5}, "mean_interband_ε2_from_800_to_2500_nm": 103}, "ground_state": {"method": "r²SCAN", "program": "dft", "energy_above_hull_meV_per_atom": 122, "magnetic_order": "none"}, "notes_on_the_results": {"notes": ["The free electrons' plasma energy is 5.03 eV (4.8 across c and 5.4 along c). The plasmon is given for light polarised along c, where the crystal conducts best. With the transitions between bands, the lowest plasmon lies at 12.74 eV, where that polarisation's ε₁ rises through zero and ε₂, with the free electrons' part, is 0.23.", "For light polarised along c, the ε₂ of the transitions between bands is already over 1 at 0.3 eV, the lowest energy that is looked at, so no onset is given. A clear window, in which it stays under 1 just above the plasmon, is looked for only where the plasmon lies under 5 eV.", "The absorption of a small sphere of it in water has no strong, clear peak between 0.5 and 5 eV, but rises to 103 μm² per μm³ by 5 eV. The sphere's plasmon needs ε₁ near −3.5 and a small ε₂."]}, "run_times": {"this_property": ["r²SCAN single point with independent-particle optics (16 atoms, 243 k-points, 241 bands, k·p interpolation between the k-points): 3.1 min on 16 vCPUs (Intel Xeon)."]}}